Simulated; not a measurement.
{"formula": "BaZn2Si2O7", "space_group": "Cmcm", "property": "lattice thermal conductivity", "of": {"temperature_K": 300}, "method": {"name": "the phonons' Boltzmann equation with three-phonon, four-phonon and isotope scattering, and wave-like tunnelling between branches, on forces from r²SCAN", "program": "The DFT code, phono3py 4.13 and FourPhonon 1.3, with our own scripts for the force constants", "known_error": "In our test of r²SCAN near 300 K on 44 crystals that are bonded in three dimensions, it lay typically 13% above single crystals' measured values and 50% above polycrystals', and one in ten was off by a factor of 2."}, "notes": ["The crystal is taken as perfectly ordered, and any mixing of its elements on one kind of site, as in a solid solution, would usually lower the conductivity, and greatly if their masses differ widely.", "The conductivity is a mean over directions, for the perfect lattice as it is at 0 K, whether or not that survives to this temperature.", "The force constants were fitted to the forces in 58 randomly displaced supercells, with Born charges found by perturbation theory with r²SCAN.", "The strongest bonds set the cubic forces' share, which says little of a loosely held atom.", "The carriers' medians are weighted by the heat that each mode carries, and that of the free path needn't be the product of the other two. These medians follow whichever modes still carry the heat, so more scattering can raise them.", "Branches are counted from the lowest at each wavevector.", "The phonons' mesh has 294 wavevectors, and a listed mode's share of the heat is that of all its equivalent wavevectors together. The modes nearest Γ also stand for the longer waves that the mesh misses, so their shares, and those of the lowest frequencies, depend on the mesh.", "Tunnelling between branches is in the conductivity, and is left out of the shares of the heat and of the medians.", "The grains' walls are taken to scatter every phonon. The values by axis within one grain have the bulk crystal's tunnelling.", "Wavevectors q are in the reciprocal axes of the conventional cell.", "The remaining notes are on the crystal's structure and ground state.", "The gap in r²SCAN is typically 20 to 30% too narrow, by our tests."], "structure": {"cell": {"a": 12.96, "b": 7.838, "c": 6.625}, "sites": [["Ba", "4c", 0, 0.2335, 0.25], ["Zn", "8e", 0.2747, 0, 0], ["Si", "8g", 0.1187, 0.7962, 0.25], ["O", "4c", 0, 0.881, 0.25], ["O", "8g", 0.1929, 0.9663, 0.25], ["O", "16h", 0.1317, 0.3104, 0.5445]], "relaxed_in": "r²SCAN", "starting_structure": "a calculated one from the Materials Project"}, "values": {"conductivity_W_per_m_K": 2.8, "conductivity_by_axis_W_per_m_K": {"a": 3.3, "b": 2.0, "c": 2.9}, "isotopically_pure_conductivity_W_per_m_K": 2.8, "conductivity_in_100_nm_grains_W_per_m_K": 2.0, "conductivity_by_axis_within_one_100_nm_grain_W_per_m_K": {"a": 2.4, "b": 1.5, "c": 2.2}, "frequency_below_which_heat_is_carried_in_100_nm_grains_cm-1": {"50%": 58, "90%": 159}, "percent_of_heat_by_the_lowest_three_branches_in_100_nm_grains": 54, "lattice_thermal_diffusivity_mm2_per_s": 1.3, "isochoric_heat_capacity_MJ_per_m3_K": 2.09, "heat_carriers": {"median_free_path_nm": 26, "median_speed_km_per_s": 2.3, "median_lifetime_ps": 9.3, "percent_of_heat_capacity_that_carries_half_the_heat": 0.67}, "frequency_below_which_heat_is_carried_cm-1": {"50%": 49, "90%": 141}, "percent_of_heat_by_frequency_cm-1": {"0 to 20": 8, "20 to 40": 32, "40 to 60": 24, "60 to 80": 7, "80 to 100": 8, "100 to 120": 5, "120 to 140": 4, "140 to 160": 3, "160 to 180": 2, "180 to 200": 1, "over 200": 5}, "percent_of_heat_by_branch": {"1": 21, "2": 31, "3": 14, "4": 2, "5": 2, "6": 3, "7 to 72": 27}, "modes_that_carry_the_most_heat": [{"branch": 2, "at": "q = (1/3, 0, 1/7)", "equivalent_wavevectors": 4, "frequency_cm-1": 31, "speed_km_per_s": 2.8, "lifetime_ps": 47, "percent_of_heat": 4.4}, {"branch": 3, "at": "q = (1/3, 0, 0)", "equivalent_wavevectors": 2, "frequency_cm-1": 54, "speed_km_per_s": 5.6, "lifetime_ps": 15, "percent_of_heat": 3.6}, {"branch": 2, "at": "q = (1/3, 1/7, 1/7)", "equivalent_wavevectors": 8, "frequency_cm-1": 34, "speed_km_per_s": 2.5, "lifetime_ps": 25, "percent_of_heat": 3.0}, {"branch": 2, "at": "q = (0, 0, 1/7)", "equivalent_wavevectors": 2, "frequency_cm-1": 25, "speed_km_per_s": 3.4, "lifetime_ps": 42, "percent_of_heat": 3.0}, {"branch": 2, "at": "q = (1/3, 1/7, 0)", "equivalent_wavevectors": 4, "frequency_cm-1": 33, "speed_km_per_s": 3.0, "lifetime_ps": 26, "percent_of_heat": 2.8}, {"branch": 2, "at": "q = (1/3, 0, 0)", "equivalent_wavevectors": 2, "frequency_cm-1": 30, "speed_km_per_s": 3.4, "lifetime_ps": 32, "percent_of_heat": 2.8}, {"branch": 1, "at": "q = (0, 1/7, 0)", "equivalent_wavevectors": 2, "frequency_cm-1": 15, "speed_km_per_s": 2.3, "lifetime_ps": 100, "percent_of_heat": 2.7}, {"branch": 2, "at": "q = (0, 1/7, 1/7)", "equivalent_wavevectors": 4, "frequency_cm-1": 29, "speed_km_per_s": 3.1, "lifetime_ps": 25, "percent_of_heat": 2.5}], "heat_capacity_weighted_anharmonic_linewidth_percent_of_frequency": 2.3, "cubic_forces_at_classical_thermal_displacements_percent_of_harmonic": 15, "four_phonon_percent_of_heat_carrying_phonons_scattering": 11, "tunnelling_percent_of_conductivity": 11}, "ground_state": {"method": "r²SCAN", "program": "dft", "energy_above_hull_meV_per_atom": 0, "magnetic_order": "none"}, "notes_on_the_results": {"notes": ["The conductivity would be 12% higher without four-phonon scattering, and unchanged in the relaxation-time approximation.", "Our own correction for the longest sound waves, which phono3py's mesh samples poorly, gives 15% of the conductivity.", "Tunnelling isn't calculated again for the mean values without four-phonon scattering, with one isotope of each element and in grains, but is held at 0.31 W/(m K).", "By the fitted force constants, the lowest optical mode at Γ is 62 cm⁻¹, moving the atoms mostly along a, with 76% of its kinetic energy on Ba and 11% on Zn; and the lowest mode of the waves that double the cell, at q = (1/2, 1/2, 0), is 46 cm⁻¹, with 57% of its kinetic energy on Ba, 22% on Zn and 14% on O.", "A separate calculation of its harmonic spectrum, by frozen waves, found no imaginary mode at its own wavevectors.", "The remaining notes are on the crystal's structure and ground state.", "The crystal's relaxation began in space group Cmc2_1 with 24 atoms in the primitive cell, and ended within 0.03 Å of the higher symmetry of space group Cmcm."]}, "run_times": {"this_property": ["Drawing of randomly displaced supercells: 2 s on 4 vCPUs (AMD EPYC).", "r²SCAN single point, 60 runs: from 7 s (96 atoms, 2 k-points) to 44 s (120 atoms, 9 k-points) on 16 vCPUs (AMD EPYC), summing to 15 min.", "r²SCAN single point, 2 runs (72 atoms, 2 k-points): 22 to 29 s each on 4 vCPUs (AMD EPYC).", "r²SCAN DFPT permittivity and Born charges with their ground state (24 atoms, 36 k-points, further k-points of its own for the field's response): 21 s on 16 vCPUs (AMD EPYC).", "phono3py and FourPhonon, phonon Boltzmann transport with three-phonon scattering and randomly sampled four-phonon processes, after a fit of force constants to given forces (24 atoms, 294 three-phonon q-points): 4.9 min on 16 vCPUs (AMD EPYC).", "Together these used 5.6 vCPU-hours."]}}